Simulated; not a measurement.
{"formula": "Sc6NiRu", "space_group": "I4/mmm", "property": "Mössbauer parameters", "of": {"nucleus": "99Ru"}, "method": {"name": "r²SCAN", "program": "dft", "known_error": "In our tests its isomer shifts missed 11 measured ones by 0.06 mm/s on average, of a range of 1.9."}, "notes": ["The parameters are for atoms at rest. Velocities are for the γ ray of 89.4 keV. The coupling is eQVzz, for the excited level's tabulated quadrupole moment Q of +231 mb (Stone, IAEA, INDC(NDS)-0833, 2021).", "The hyperfine field rests on the calculated magnetic order, leaves out its orbital and dipolar parts, which can be as large, and isn't given as a value. In our tests on two oxides, with parallel spins, it was 0.9 and 2.9 times the measured one.", "The isomer shift is against Ru metal, from the density at the nucleus by a straight line that is fitted to the measured shifts of 11 sites. Four of those are complex ions, which we calculated in salts of our own choice. We haven't compared this nucleus's calculated couplings with measured ones.", "The gradients are those of the magnetic state, whose order, uneven filling of the orbitals or slight distortion can give a site a gradient or an asymmetry that the structure's symmetry forbids.", "The remaining notes are on the crystal's structure and ground state.", "r²SCAN can give a metal moments that are too large, or that the real one lacks, and can choose the wrong order."], "structure": {"cell": {"a": 4.579, "c": 15.759}, "sites": [["Sc", "4e", 0, 0, 0.2515], ["Sc", "8g", 0, 0.5, 0.0975], ["Ni", "2a", 0, 0, 0], ["Ru", "2b", 0, 0, 0.5]], "relaxed_in": "r²SCAN", "starting_structure": "a calculated one from the Alexandria database"}, "values": {"sites": {"Ru": {"isomer_shift_mm_per_s": 0.11, "quadrupole_coupling_mm_per_s": -0.17, "Vzz_1e21_V_per_m2": -2.2, "asymmetry": 0, "Vzz_axis": "along c", "contact_hyperfine_field_T": null}}}, "ground_state": {"method": "r²SCAN", "program": "dft", "energy_above_hull_meV_per_atom": 63, "magnetic_order": "ferromagnetic"}, "notes_on_the_results": {"notes": ["At Ru the calculation gives a contact hyperfine field of +41.2 T, counted as positive along the crystal's net spin moment.", "By Löwdin's projections, Ru's d orbitals hold 7.63 electrons, and dxy + dx²−y² − (dxz + dyz)/2 − dz² is −0.05, with z along the axis of Vzz. These counts move charge from anions to cations, so they compare only between sites with like neighbours, and to about 0.03 electron. A positive imbalance makes Vzz more positive, but uneven p orbitals, which aren't counted, often outweigh it."]}, "run_times": {"this_property": ["r²SCAN single point with electric field gradients, 2 runs (8 atoms, spin-polarised): 31 s (1,125 k-points) and 55 s (2,700 k-points) on 16 vCPUs (AMD EPYC).", "r²SCAN single point (8 atoms, 576 k-points, spin-polarised): 68 s on 4 vCPUs (AMD EPYC).", "Together these used 27 vCPU-minutes."]}}